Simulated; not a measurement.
{"formula": "Mg2Ir2Ge", "space_group": "C2/c", "property": "relaxed structure and formation energy", "method": {"name": "r²SCAN", "program": "our DFT code", "known_error": "On alloys and other crystals with few anions or none in our tests, it missed measured formation enthalpies by 0.05 eV per atom and volumes by 1.5% on average. Its competing phases and elements may have used any of our builds. Put on one zero, their energies agreed within 0.13 meV per atom in nine of ten, but about one magnetic run in fifty ended in another state."}, "notes": ["The values with spin–orbit coupling rest on a further run, with no atom moved. All the others leave it out. In our tests on six compounds, our DFT code and VASP differed by 0.01 eV per atom on average in the coupling's effect on the formation energy.", "The hull is built from a list of measured and predicted phases of these elements, in the same method. Most of those were relaxed by a learned potential and then loosely by DFT, which in a few left the potential's cell as it was.", "In our tests the cohesive energies of 22 transition metals missed by 0.4 eV per atom on average, and a compound carries its elements' errors in proportion.", "The states at the Fermi level are averaged over about 0.1 eV.", "The formation energy is relative to hcp Mg, fcc Ir and diamond Ge."], "values": {"formation_energy_eV_per_atom": -0.473, "energy_above_hull_meV_per_atom": 5, "cohesive_energy_eV_per_atom": 4.78, "band_gap_eV": 0.0, "states_at_fermi_level_per_eV_per_atom": 0.15, "unenhanced_sommerfeld_coefficient_mJ_per_K2_per_mol_of_atoms": 0.36, "density_g_per_cm3": 9.53, "volume_Å3_per_atom": 17.63, "magnetic_order": "none", "formation_energy_with_spin_orbit_eV_per_atom": -0.458, "band_gap_with_spin_orbit_eV": 0.0, "states_at_fermi_level_with_spin_orbit_per_eV_per_atom": 0.14, "dimensions_of_bonding": 3, "is_polar": false, "nearest_neighbours_Å": {"Ir–Ge": 2.39, "Mg–Ir": 2.73}, "neighbours": {"Mg": "6 Ir at 2.73 to 3.03 Å, 4 Ge at 2.99 to 3.31 Å and 5 Mg (2 at 3.39, 1 at 3.43 and 2 at 3.47 Å)", "Ir": "2 Ge at 2.39 and 2.44 Å, 2 Ir at 2.49 and 3.00 Å and 6 Mg at 2.73 to 3.03 Å", "Ge": "4 Ir (2 at 2.39 and 2 at 2.44 Å) and 8 Mg at 2.99 to 3.31 Å"}, "shortest_distances_of_other_pairs_Å": {"Ge–Ge": 3.78}, "lowest_mixture_of_other_formulas": [{"formula": "MgIrGe", "space_group": "Pnma", "share_of_atoms": 0.6, "formation_energy_eV_per_atom": -0.531, "structure_is_from": "OQMD"}, {"formula": "MgIr", "space_group": "Cmce", "share_of_atoms": 0.4, "formation_energy_eV_per_atom": -0.401, "structure_is_from": "the Materials Project"}], "energy_above_that_mixture_meV_per_atom": 5}, "structure": {"cell": {"a": 9.616, "b": 5.21, "c": 7.226, "beta": 103.15}, "sites": [["Mg", "8f", 0.1475, 0.1405, 0.1489], ["Ir", "8f", 0.1346, 0.3489, 0.512], ["Ge", "4e", 0, 0.6075, 0.25]], "relaxed_in": "r²SCAN", "before_relaxation": {"source": "a guess, made by putting other elements into a known structure and scaling its cell", "space_group": "C2/c", "cell": {"a": 9.024, "b": 5.614, "c": 7.05, "beta": 100.8}, "sites": [["Mg", "8f", 0.1467, 0.1345, 0.1392], ["Ir", "8f", 0.1374, 0.3521, 0.5099], ["Ge", "4e", 0, 0.5696, 0.25]]}}, "notes_on_the_results": {"notes": ["DFT reaches this structure both by itself and after a learned potential has taken the relaxation's first steps. No distortion of lower symmetry was looked for, except any that an order of spins or orbitals brings, so the crystal may be unstable against one.", "Another structure of this formula, one from OQMD in space group Immm, lies 4 meV per atom above the crystal, which counts as a tie, and its volume is about 3% smaller.", "No lower state came from starting with parallel spins.", "It has no gap, as the valence and conduction bands overlap, by at least 0.48 eV.", "With spin–orbit coupling it has no gap, as the valence and conduction bands overlap by at least 0.20 eV. Without it there is none, as they overlap by at least 0.48 eV. The two overlaps come from different k-points, so a change in them needn't all be the coupling's."]}, "run_times": {"relaxation_and_ground_state": ["The learned potential PET-MAD, first guess at the structure, which DFT may not use (10 atoms): 13 s on 4 vCPUs (AMD EPYC).", "Our DFT code, r²SCAN single point, 3 runs (10 atoms): from 20 s (200 k-points, light settings) to 27 s (60 k-points, spin-polarised) on 4 vCPUs (Intel Xeon), summing to 74 s.", "Our DFT code, r²SCAN single point, 3 runs (10 atoms): from 11 s (200 k-points, spin-polarised, light settings) to 14 s (576 k-points) on 16 vCPUs (Intel Xeon), summing to 39 s.", "Our DFT code, r²SCAN relaxation, 3 runs (10 atoms): from 7 s (90 k-points, 2 steps) to 15 s (200 k-points, 7 steps) on 16 vCPUs (Intel Xeon), summing to 33 s.", "Our DFT code, r²SCAN single point with band energies, 4 runs (10 atoms, 240 k-points): from 9 s (bands at 45 k-points) to 61 s (bands at 1,236 k-points) on 16 vCPUs (Intel Xeon), summing to 1.9 min.", "Our DFT code, r²SCAN single point with density of states (10 atoms, 108 k-points, 864-point k-mesh for the density of states): 22 s on 16 vCPUs (Intel Xeon).", "Our DFT code, r²SCAN+SOC single point with density of states (10 atoms, 108 k-points, 864-point k-mesh for the density of states): 44 s on 16 vCPUs (Intel Xeon).", "Our DFT code, r²SCAN+SOC single point with band energies (10 atoms, 108 k-points, bands at 13 k-points): 14 s on 16 vCPUs (Intel Xeon).", "Together these used 77 vCPU-minutes."]}}